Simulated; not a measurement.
{"material": "amorphous SiO₂/largely crystalline HfO₂ with an oxide layer of 75% Pm and 25% Lu", "family": "dipole layers between amorphous silica and largely crystalline hafnia", "design": {"dopant": "Pm", "codopant": "Lu", "share": 25}, "added_cations_1e14_per_cm2": {"Lu": 1.81, "Pm": 5.44}, "method": "Learned potentials made this structure. NEP89 quenched the two films, and PET-MAD relaxed them, and then, with every mass set to 25 u, melted the middle of the stack at 5000 K, held it at 3200 K for 4.5 ps, cooled it to 1400 K in 9 ps and then to 100 K, and relaxed it. r²SCAN in our DFT code at 500 eV (PAW, Γ point, dipole correction) then relaxed it for up to 12 steps, towards 0.12 eV/Å. Atoms tagged 0 stayed where the potentials put them, and those tagged 2 moved as one body. The undoped stacks' and crystalline oxides' values were calculated beforehand in our DFT code, with the same PAW files. A threshold shift is the vacuum step of a blank, which is the same stack with a layer of HfO₂, less this stack's. The learned potential is poor for open 4f shells, so it melted La in place of Pm, and only the DFT relaxation tells the two apart. There Pm is trivalent, with its 4f electrons held in the core, so their levels are left out of the gap.", "check_against_measurements": "This method missed its check: for six elements, differences between mean shifts were 0.32 V off, where 0.25 was allowed and predicting no change gives 0.44. That supports a large change's direction, and not its size. The other quantities are unchecked. No measured shift was compared for Lu. No measured shift was compared for Pm.", "limits": "There is no silicon channel, gate metal or fixed charge, and the layer was put at the interface by hand. The potentials have no explicit long-range electrostatics. PET-MAD's energies favour large dipoles more than r²SCAN's do, so it probably exaggerates differences between layers. The slab's free faces can set its gap. The melt's height is fixed by an assumed volume for each oxide, which the added thickness mostly repeats.", "note": "This is one small glass. Its step scatters from glass to glass by 0.6 to 1.2 V, depending on the layer, so only the mean of many is a prediction. A state's shares are as our DFT code divides it among the atoms, and another division would give other shares.", "caution": "Some of these results are doubtful; see the notes after them.", "zero_of_the_shifts": "The blank only adds HfO₂ to HfO₂, which should shift nothing, yet its vacuum step lies 0.26 ± 0.05 V from that of the stack with no layer, for an unknown cause. So the zero of these shifts is unsure by about that much, and those from the blank were mostly more negative than the measured ones.", "threshold_shift_of_all_cells_V": {"mean": -0.465, "standard_error": 0.071, "cells": 128, "mean_from_the_stack_with_no_layer": -0.201}, "r2SCAN": {"vacuum_step_hafnia_less_silica_eV": -1.353, "slab_gap_eV": 4.44, "highest_filled_state_shares": {"Si": 0.0, "O": 0.95, "Hf": 0.05, "Pm": 0.0, "Lu": 0.0}, "lowest_empty_state_shares": {"Si": 0.05, "O": 0.55, "Hf": 0.14, "Pm": 0.24, "Lu": 0.02}, "threshold_shift_V": -0.58, "largest_force_left_eV_per_angstrom": 0.104, "dopants": {"Lu": {"effective_coordination_number": 5.17, "oxygen_bond_angstrom": 2.233, "share_of_its_oxygens_on_Si": 0.8, "share_of_its_oxygens_on_Hf": 0.1}, "Pm": {"effective_coordination_number": 5.05, "oxygen_bond_angstrom": 2.361, "share_of_its_oxygens_on_Si": 0.48, "share_of_its_oxygens_on_Hf": 0.48}}, "Si_O_Si_bridges": 40, "oxygens_on_one_Si": 16, "O_O_bonds": 0}, "structure_from_the_learned_potentials": {"cell_angstrom": [10.5, 10.5, 29.0], "elements": "Si O O O O Si Si O O O Si O Si O O Si Si O Si Si O O O O O O O Si O O Si O O O O O O O Si O Si Si O O Si O Si O O O O Si O O O O Si O O O Si O O Si O O Si O O Si Si Si O Hf Hf O O O O O O O O Hf O Hf O O O O O Hf O Hf O Hf O O O O O Hf Hf O O Hf Hf O O O O O Hf Hf O O O O Hf Hf O O O O Hf Hf O O O O Hf Hf O O Hf Hf O Hf Hf O O O Hf O O Pm Lu Pm O O O O Pm O O O Pm O Pm Lu Pm O O O", "tags": "00000101101101110010101010110010110000110110010101101101111000011010010022122212111111222121212112212111221211122211112212211211122222211221221111111111111111111111", "positions_angstrom": [[2.89, 8.423, 5.783], [7.888, 6.806, 6.131], [8.286, 2.009, 7.11], [9.665, 8.575, 5.635], [4.387, 8.602, 5.208], [8.299, 9.299, 14.102], [6.776, 9.222, 8.665], [3.514, 2.363, 10.216], [7.615, 7.829, 14.35], [8.072, 8.752, 7.801], [1.802, 8.344, 12.572], [0.146, 5.62, 10.365], [1.938, 3.24, 6.85], [7.533, 0.117, 9.27], [0.84, 5.057, 15.334], [9.093, 5.816, 9.932], [1.843, 8.073, 8.324], [3.144, 2.26, 6.37], [9.39, 8.624, 11.36], [1.388, 6.0, 6.325], [6.099, 2.376, 10.559], [4.971, 0.527, 5.618], [2.295, 6.857, 11.976], [1.742, 9.541, 5.426], [6.674, 6.508, 18.718], [8.966, 5.626, 8.32], [8.773, 7.255, 10.657], [1.35, 4.238, 14.051], [0.643, 9.047, 7.783], [0.4, 2.81, 6.546], [9.1, 0.593, 9.696], [2.182, 4.626, 6.087], [4.649, 0.045, 10.308], [7.083, 10.353, 14.461], [7.006, 9.18, 5.373], [5.868, 2.868, 6.062], [1.496, 6.551, 7.856], [10.315, 5.756, 6.027], [1.415, 5.622, 11.377], [6.242, 8.155, 9.686], [8.16, 8.385, 6.206], [4.832, 1.572, 9.74], [8.783, 1.578, 10.946], [10.125, 0.452, 6.155], [8.85, 5.644, 6.696], [0.964, 2.754, 10.853], [0.329, 9.528, 6.245], [2.327, 8.066, 9.807], [4.987, 1.571, 8.122], [9.656, 9.7, 14.85], [2.582, 4.787, 10.614], [9.874, 1.693, 7.127], [9.785, 9.712, 10.24], [4.787, 0.308, 12.835], [2.157, 7.042, 5.348], [4.678, 8.31, 11.968], [4.156, 9.829, 11.731], [6.186, 6.265, 15.907], [0.212, 8.284, 12.245], [5.635, 9.435, 7.538], [4.702, 1.822, 6.529], [6.578, 3.609, 8.424], [3.113, 8.473, 7.4], [7.724, 6.48, 15.277], [2.28, 8.216, 14.112], [1.97, 3.516, 8.435], [2.191, 3.274, 10.014], [10.328, 1.296, 8.612], [8.047, 4.34, 6.232], [6.637, 3.918, 10.016], [7.188, 3.207, 6.954], [5.518, 9.542, 5.924], [3.47, 2.075, 21.965], [10.469, 0.605, 23.358], [2.396, 4.722, 16.612], [6.965, 2.075, 21.969], [5.214, 4.562, 23.734], [5.22, 7.004, 23.785], [5.253, 8.86, 20.08], [5.221, 9.812, 23.731], [0.765, 2.716, 13.772], [7.071, 8.858, 17.777], [8.648, 8.518, 20.084], [3.387, 9.67, 19.638], [3.51, 6.465, 16.227], [10.498, 4.156, 19.342], [10.466, 4.603, 21.777], [10.464, 7.326, 21.972], [10.475, 9.854, 21.773], [8.583, 3.303, 20.104], [1.722, 9.809, 23.728], [5.013, 7.24, 17.572], [3.467, 4.604, 21.779], [3.521, 4.321, 19.587], [10.467, 2.078, 21.971], [7.053, 4.744, 19.606], [8.863, 0.488, 19.5], [3.468, 7.324, 21.975], [8.715, 4.562, 23.733], [7.08, 3.713, 17.913], [6.972, 7.322, 21.966], [2.957, 1.415, 17.392], [8.593, 7.338, 18.282], [6.479, 0.77, 18.428], [1.722, 1.751, 23.781], [3.47, 0.605, 23.356], [6.282, 10.436, 16.449], [8.714, 7.007, 23.792], [7.987, 1.414, 16.441], [4.684, 1.156, 16.226], [3.842, 0.964, 19.127], [3.474, 9.849, 21.774], [6.968, 5.856, 23.362], [8.716, 3.192, 22.26], [5.327, 3.674, 20.14], [1.667, 8.698, 20.199], [3.535, 8.655, 17.923], [0.712, 4.935, 12.682], [6.967, 0.607, 23.36], [8.717, 8.442, 22.257], [5.176, 8.793, 15.913], [1.715, 4.559, 23.733], [8.722, 9.815, 23.725], [4.066, 6.02, 18.856], [8.163, 2.057, 18.383], [1.717, 8.44, 22.257], [10.256, 8.529, 17.992], [3.612, 3.447, 17.782], [2.061, 0.231, 15.819], [5.215, 1.756, 23.787], [5.217, 3.195, 22.26], [5.221, 8.44, 22.258], [1.711, 7.001, 23.787], [6.968, 9.852, 21.776], [10.463, 5.855, 23.363], [7.039, 9.804, 19.646], [1.718, 3.4, 20.15], [1.718, 3.193, 22.257], [3.465, 5.854, 23.364], [1.352, 5.162, 18.217], [8.716, 1.755, 23.787], [6.969, 4.6, 21.778], [0.041, 9.769, 19.532], [10.008, 2.804, 17.915], [1.879, 2.72, 16.227], [3.48, 1.795, 14.117], [6.888, 1.263, 12.655], [4.635, 7.38, 14.267], [8.808, 6.723, 16.428], [7.995, 5.187, 14.383], [8.36, 9.36, 12.425], [5.632, 5.039, 10.466], [4.412, 6.931, 10.06], [9.079, 5.666, 19.276], [2.969, 4.192, 14.185], [2.518, 9.71, 11.977], [10.324, 1.47, 15.584], [8.209, 4.475, 10.513], [6.936, 3.452, 15.344], [9.78, 3.076, 12.079], [1.637, 8.579, 16.414], [8.464, 2.328, 13.641], [1.464, 0.201, 18.463], [5.636, 2.577, 13.78]]}, "structure_after_r2SCAN": {"cell_angstrom": [10.5, 10.5, 29.0], "elements": "Si O O O O Si Si O O O Si O Si O O Si Si O Si Si O O O O O O O Si O O Si O O O O O O O Si O Si Si O O Si O Si O O O O Si O O O O Si O O O Si O O Si O O Si O O Si Si Si O Hf Hf O O O O O O O O Hf O Hf O O O O O Hf O Hf O Hf O O O O O Hf Hf O O Hf Hf O O O O O Hf Hf O O O O Hf Hf O O O O Hf Hf O O O O Hf Hf O O Hf Hf O Hf Hf O O O Hf O O Pm Lu Pm O O O O Pm O O O Pm O Pm Lu Pm O O O", "tags": "00000101101101110010101010110010110000110110010101101101111000011010010022122212111111222121212112212111221211122211112212211211122222211221221111111111111111111111", "positions_angstrom": [[2.89, 8.423, 5.783], [7.888, 6.806, 6.131], [8.286, 2.009, 7.11], [9.665, 8.575, 5.635], [4.387, 8.602, 5.208], [8.406, 9.27, 13.998], [6.776, 9.222, 8.665], [3.534, 2.362, 10.22], [7.78, 7.776, 14.187], [8.072, 8.752, 7.801], [1.858, 8.329, 12.511], [0.166, 5.627, 10.331], [1.938, 3.24, 6.85], [7.539, 0.101, 9.286], [0.907, 5.001, 15.239], [9.107, 5.822, 9.92], [1.843, 8.073, 8.324], [3.144, 2.26, 6.37], [9.456, 8.624, 11.292], [1.388, 6.0, 6.325], [6.109, 2.404, 10.55], [4.971, 0.527, 5.618], [2.364, 6.841, 11.929], [1.742, 9.541, 5.426], [6.755, 6.383, 18.475], [8.966, 5.626, 8.32], [8.798, 7.266, 10.622], [1.412, 4.191, 13.949], [0.643, 9.047, 7.783], [0.4, 2.81, 6.546], [9.115, 0.589, 9.686], [2.182, 4.626, 6.087], [4.687, 0.048, 10.293], [7.147, 10.276, 14.336], [7.006, 9.18, 5.373], [5.868, 2.868, 6.062], [1.496, 6.551, 7.856], [10.315, 5.756, 6.027], [1.45, 5.627, 11.324], [6.214, 8.132, 9.651], [8.16, 8.385, 6.206], [4.852, 1.58, 9.737], [8.792, 1.577, 10.929], [10.125, 0.452, 6.155], [8.85, 5.644, 6.696], [0.977, 2.75, 10.823], [0.329, 9.528, 6.245], [2.368, 8.045, 9.792], [4.987, 1.571, 8.122], [9.748, 9.706, 14.755], [2.616, 4.787, 10.573], [9.874, 1.693, 7.127], [9.842, 9.712, 10.176], [4.79, 0.362, 12.798], [2.157, 7.042, 5.348], [4.71, 8.332, 11.978], [4.182, 9.853, 11.717], [6.225, 6.163, 15.615], [0.271, 8.261, 12.178], [5.635, 9.435, 7.538], [4.702, 1.822, 6.529], [6.578, 3.609, 8.424], [3.113, 8.473, 7.4], [7.774, 6.37, 15.006], [2.343, 8.183, 14.047], [1.97, 3.516, 8.435], [2.212, 3.27, 10.003], [10.328, 1.296, 8.612], [8.047, 4.34, 6.232], [6.63, 3.948, 10.005], [7.188, 3.207, 6.954], [5.518, 9.542, 5.924], [3.559, 1.946, 21.731], [10.559, 0.476, 23.124], [2.483, 4.689, 16.465], [7.055, 1.945, 21.736], [5.304, 4.433, 23.501], [5.31, 6.874, 23.552], [5.338, 8.735, 19.831], [5.311, 9.682, 23.497], [0.796, 2.691, 13.663], [7.17, 8.752, 17.546], [8.75, 8.377, 19.847], [3.47, 9.562, 19.422], [3.563, 6.429, 16.04], [10.584, 4.03, 19.135], [10.556, 4.474, 21.544], [10.553, 7.197, 21.739], [10.564, 9.725, 21.54], [8.666, 3.171, 19.874], [1.812, 9.68, 23.495], [5.096, 7.158, 17.367], [3.556, 4.474, 21.545], [3.598, 4.229, 19.386], [10.557, 1.948, 21.738], [7.14, 4.624, 19.364], [8.964, 0.343, 19.26], [3.557, 7.195, 21.741], [8.805, 4.433, 23.499], [7.176, 3.592, 17.673], [7.061, 7.193, 21.732], [2.987, 1.351, 17.23], [8.683, 7.192, 18.032], [6.558, 0.665, 18.244], [1.811, 1.621, 23.547], [3.56, 0.475, 23.122], [6.33, 10.364, 16.271], [8.803, 6.878, 23.559], [8.094, 1.333, 16.245], [4.697, 1.044, 16.083], [3.869, 0.878, 18.959], [3.563, 9.72, 21.54], [7.057, 5.727, 23.128], [8.805, 3.063, 22.026], [5.409, 3.578, 19.905], [1.758, 8.568, 19.97], [3.61, 8.584, 17.696], [0.754, 4.94, 12.623], [7.056, 0.478, 23.126], [8.807, 8.313, 22.024], [5.254, 8.711, 15.724], [1.805, 4.43, 23.5], [8.811, 9.686, 23.492], [4.13, 5.922, 18.621], [8.264, 1.926, 18.172], [1.806, 8.311, 22.023], [10.375, 8.35, 17.741], [3.683, 3.36, 17.589], [2.084, 0.227, 15.61], [5.305, 1.626, 23.554], [5.306, 3.065, 22.026], [5.31, 8.311, 22.025], [1.801, 6.872, 23.553], [7.058, 9.723, 21.543], [10.552, 5.726, 23.129], [7.141, 9.67, 19.413], [1.802, 3.248, 19.92], [1.808, 3.063, 22.024], [3.554, 5.725, 23.131], [1.44, 5.071, 18.078], [8.805, 1.626, 23.553], [7.058, 4.471, 21.544], [0.118, 9.591, 19.299], [10.109, 2.681, 17.68], [1.978, 2.678, 16.022], [3.599, 1.845, 14.115], [6.951, 1.234, 12.617], [4.627, 7.317, 14.164], [8.812, 6.482, 16.222], [8.057, 5.105, 14.074], [8.446, 9.392, 12.336], [5.62, 5.076, 10.428], [4.425, 6.96, 10.139], [9.152, 5.535, 19.052], [3.034, 4.154, 14.023], [2.55, 9.707, 11.928], [10.427, 1.425, 15.402], [8.204, 4.492, 10.504], [7.184, 3.395, 15.213], [9.791, 3.11, 12.031], [1.742, 8.62, 16.269], [8.561, 2.261, 13.612], [1.51, 0.046, 18.212], [5.753, 2.553, 13.808]]}, "notes_on_the_results": {"known_limit": "Where our DFT code holds a lanthanide's 4f shell in the core, it uses pslibrary's PAW files with an added f projector. That projector was set by agreement with VASP, so a repeat in VASP isn't wholly independent. "}, "run_times": ["melt and quench of 2 cells with the learned potential PET-MAD, 64 runs (164 atoms): 3,929 to 6,379 s each on 4 vCPUs (AMD EPYC).", "r²SCAN relaxation in our DFT code, 128 runs (164 atoms): 197 to 1,053 s each on 16 vCPUs (AMD EPYC, Intel Xeon).", "HSE06 single point in our DFT code, 4 runs (164 atoms): 778 to 956 s each on 16 vCPUs (AMD EPYC, Intel Xeon)."]}